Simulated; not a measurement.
{"formula": "KSH", "space_group": "P2_1/m", "property": "spin–orbit splittings at the band edges", "method": {"name": "r²SCAN with spin–orbit coupling", "program": "dft", "known_error": "In our tests on 11 semiconductors with no atom heavier than tellurium, r²SCAN's split-off energies were typically 5% under the measured ones (in Carrier and Wei, arXiv:cond-mat/0403409), while its gaps are usually too narrow, and its spin splittings have had only one test against measurement (Sakano et al., arXiv:1205.3005)."}, "notes": ["The bands, and so the gap, were made self-consistent with spin–orbit coupling, with no atom moved.", "The crystal has an inversion, which with time reversal keeps every level twofold, so no band's spins are split.", "The remaining notes are on the crystal's structure and ground state.", "The gap in r²SCAN is typically 20 to 30% too narrow, by our tests."], "structure": {"cell": {"a": 4.363, "b": 4.921, "c": 6.588, "beta": 100.96}, "sites": [["K", "2e", 0.2351, 0.25, 0.2622], ["H", "2e", 0.5276, 0.25, 0.8962], ["S", "2e", 0.2578, 0.25, 0.7578]], "relaxed_in": "r²SCAN", "starting_structure": "a calculated one from the Materials Project"}, "values": {"r²SCAN_gap_without_the_coupling_eV": 3.88, "r²SCAN_gap_with_the_coupling_eV": 3.86, "valence_top_at": "Γ", "conduction_bottom_at": "Γ", "valence_spin_splitting_meV": 0, "valence_spin_splitting_coefficient_α_eV_Å": 0, "conduction_spin_splitting_meV": 0, "conduction_spin_splitting_coefficient_α_eV_Å": 0}, "ground_state": {"method": "r²SCAN", "program": "dft", "energy_above_hull_meV_per_atom": 0, "magnetic_order": "none"}, "notes_on_the_results": {"notes": ["Without the coupling, neither edge is a threefold level that lies clear of the other bands, so no split-off energy is given."]}, "run_times": {"this_property": ["r²SCAN+SOC single point with band energies (6 atoms, 72 k-points, with a search for the band edges over many further k-points): 6 s on 16 vCPUs (AMD EPYC)."]}}